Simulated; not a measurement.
{"formula": "EuMg2Sb2", "space_group": "P-3m1", "property": "orbital make-up of the electronic states", "method": {"name": "r²SCAN+rVV10, with Löwdin's projections of the states", "program": "our DFT code", "known_error": "In our tests on 61 crystals, our DFT code and VASP agreed within 0.05 eV on a centre and 1 point on a share nine times in ten, but another choice of orbitals often changes a share by 10 to 60% of itself, and typically moves a centre by 0.1 eV, or by 0.3 for an early metal's d and 0.7 for a metal's p."}, "notes": ["Our DFT code projects the states on free atoms' orbitals, made orthogonal by Löwdin's method, and our own script averages over energy, so counts and shares are approximate.", "A shell's centre is the mean energy of the middle 80% of its filled states, over all its element's atoms, and its marks are the means around their 10% and 90% points. Its count includes its share of the bonds, so a formally empty shell has one too.", "Energies are from the valence-band top, and states are counted down to −12 eV, or −17 for Eu 5d, Sb 5s and Sb 5p. A shell may have gaps between its marks, so its centre is a mean and needn't be a level. Weight in a distant band can pull a mark far out, and the centre too.", "The shares of the highest filled and the lowest empty state are means over any states that are degenerate with them. Those within 0.3 eV can differ, since a flatter band nearby can outweigh that state.", "The rest of the states lies in shells that aren't named, such as most elements' outer s, or in no orbital, as between the atoms. Most metals' empty p shells aren't projected on, so their neighbours' counts and shares take in part of that weight.", "The d shell of Eu is wide enough to take in part of the neighbours' states, so its weight in the filled states can be too high.", "These states are calculated without spin–orbit coupling, which would split Eu 4f and Sb 5p, and could mix or swap the make-up of the band edges.", "The remaining notes are on the crystal's structure and ground state.", "r²SCAN can make the volume of a compound of divalent Eu 5% too small.", "r²SCAN puts europium's filled 4f states too high, so the real gap may be much wider than r²SCAN's.", "With spin–orbit coupling a gap in r²SCAN+rVV10 is usually too narrow, so it needn't be nearer the real one than the gap without.", "r²SCAN+rVV10 can choose the wrong magnetic order, or give one to a crystal that really has none."], "caution": "The crystal's structure or ground state is in some doubt; see the notes after the results.", "structure": {"cell": {"a": 4.684, "c": 7.655}, "sites": [["Eu", "1a", 0, 0, 0], ["Mg", "2d", "1/3", "2/3", 0.3695], ["Sb", "2d", "1/3", "2/3", 0.7487]], "relaxed_in": "r²SCAN+rVV10", "starting_structure": "a measured one from the Crystallography Open Database"}, "values": {"filled_shells": {"Eu 5d": {"electrons_per_atom": 1.5, "centre_eV": null, "lower_mark_eV": null, "upper_mark_eV": -1.7}, "Eu 4f": {"electrons_per_atom": 7.0, "centre_eV": -0.22, "lower_mark_eV": -0.3, "upper_mark_eV": -0.2}, "Sb 5s": {"electrons_per_atom": 1.6, "centre_eV": -9.78, "lower_mark_eV": -10.3, "upper_mark_eV": -8.2}, "Sb 5p": {"electrons_per_atom": 4.5, "centre_eV": -2.85, "lower_mark_eV": -4.5, "upper_mark_eV": -1.8}}, "shares_within_0.3_eV_of_the_valence_band_top_percent": {"Eu 4f": 98, "Sb 5p": 1, "Eu 5d": 1, "the rest": 1}, "shares_within_0.3_eV_of_the_conduction_band_bottom_percent": {"Eu 5d": 61, "Sb 5p": 9, "Eu 4f": 3, "Sb 5s": 1, "the rest": 25}, "shares_of_the_highest_filled_state_percent": {"Eu 4f": 82, "Sb 5p": 17, "the rest": 1}, "shares_of_the_lowest_empty_state_percent": {"Eu 5d": 63, "Sb 5p": 7, "Sb 5s": 2, "the rest": 28}}, "ground_state": {"method": "r²SCAN+rVV10", "program": "our DFT code", "energy_above_hull_meV_per_atom": 0, "magnetic_order": "antiferromagnetic", "kind_of_order_is_decided_in_this_method": false}, "notes_on_the_results": {"notes": ["Part of Eu 5d lies far down, among the s bands, which pull its lower mark down to −9.8 eV, and can pull its centre too, which comes out at −3.85 eV, so neither is given as a value.", "The remaining notes are on the crystal's structure and ground state.", "The magnetic order is undecided, since the lowest states are too close to rank with confidence."]}, "run_times": {"this_property": ["Our DFT code, r²SCAN+rVV10 single point with density of states (10 atoms, 147 k-points, 784-point k-mesh for the density of states, spin-polarised): 39 s on 16 vCPUs (AMD EPYC)."]}}